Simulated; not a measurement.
{"formula": "LaCuMgFeO6", "space_group": "Pc", "property": "effective masses", "method": {"name": "r²SCAN+U without spin–orbit coupling or phonons, as the bare bands' conductivity masses, averaged over each edge's carriers at 300 K", "program": "The DFT code and BoltzTraP2 26.3.1", "known_error": "We have no test on magnets, whose masses depend strongly on the functional and the U."}, "notes": ["A carrier's mass is the harmonic mean over directions.", "The distance to the next band is the least at one k-point, among the states within 0.1 eV of the edge.", "The moments are held in their order, which a real crystal may have lost at 300 K. Another order, even of nearly the same energy, can halve or double a heavy mass.", "These masses can depend strongly on the U, and with the same U two codes differed by a quarter in one of our tests. Real carriers in such a crystal may hop as small polarons, which are left out.", "The remaining notes are on the crystal's structure and ground state.", "r²SCAN binds monovalent Cu in oxides too weakly against divalent Cu and the metal, by about 0.1 eV for each Cu atom in our test against measurement. So it makes Cu₂O unstable against CuO and Cu, though the real one is stable.", "In our tests on oxides, the gap in r²SCAN with a U missed measured ones by 0.5 eV on average, and was about as often too wide as too narrow.", "r²SCAN+U can choose the wrong magnetic order, or give one to a crystal that really has none."], "caution": "Some of these results are doubtful; see the notes after them.", "values": {"electron_mass_mₑ": 1.2, "electron_masses_by_direction_mₑ": {"at 24° from [101]": 0.7, "along b": 1.7, "at 13° from [10−1]": 2.4}, "electron_density_of_states_mass_mₑ": 1.3, "effective_density_of_conduction_states_at_300_K_per_cm3": 3.5e+19, "distance_to_the_next_conduction_band_of_its_spin_eV": 0.11, "hole_mass_mₑ": 2.5, "hole_masses_by_direction_mₑ": {"at 23° from [101]": 1.4, "along b": 2.6, "at 14° from [10−1]": 12}, "hole_density_of_states_mass_mₑ": 3.1, "effective_density_of_valence_states_at_300_K_per_cm3": 1.4e+20, "distance_to_the_next_valence_band_of_its_spin_eV": 0.0}, "structure": {"cell": {"a": 5.151, "b": 5.313, "c": 9.404, "beta": 120.82}, "sites": [["La", "2a", 0, 0.2111, 0], ["Cu", "2a", 0.2471, 0.2445, 0.7509], ["Mg", "2a", 0.4349, 0.3065, 0.4888], ["Fe", "2a", 0.7262, 0.2595, 0.2488], ["O", "2a", 0.0447, 0.4784, 0.8111], ["O", "2a", 0.0997, 0.0441, 0.3033], ["O", "2a", 0.3968, 0.501, 0.1841], ["O", "2a", 0.4622, 0.0475, 0.6792], ["O", "2a", 0.5848, 0.2942, 0.028], ["O", "2a", 0.802, 0.2384, 0.4601]], "relaxed_in": "r²SCAN+U (U = 2.5 eV on Fe)", "starting_structure": "a calculated one from the Alexandria database"}, "ground_state": {"method": "r²SCAN+U", "program": "dft", "energy_above_hull_meV_per_atom": 128, "magnetic_order": "antiferromagnetic"}, "notes_on_the_results": {"notes": ["The gap of these bands, 0.22 eV, is well under HSE06's, 1.09, but HSE06 can overstate the gaps of such compounds, so either may be the nearer.", "The real crystal may be a metal, without these band edges.", "The magnetic cell is twice as large as the crystal's primitive cell. That folds the bands, so the next band can be the same one, brought from another wavevector."]}, "run_times": {"this_property": ["r²SCAN+U single point with band energies, 7 runs (40 atoms, 200 k-points, spin-polarised): from 2.0 min (bands at 39 k-points) to 7.5 min (bands at 246 k-points) on 16 vCPUs (AMD EPYC), summing to 33 min.", "BoltzTraP2, band interpolation and Boltzmann transport (40 atoms, 14 bands, 446 irreducible k-points): 8 s on 4 vCPUs (AMD EPYC).", "Together these used 8.7 vCPU-hours."]}}